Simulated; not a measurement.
{"formula": "Ca3Co4Ge4", "space_group": "I-43m", "property": "relaxed structure and formation energy", "method": {"name": "r²SCAN", "program": "dft", "known_error": "On magnetic metals in our tests, it missed measured formation enthalpies by 0.08 eV per atom and volumes by 2% on average. Its competing phases and elements may have used any of our builds. Put on one zero, their energies agreed within 0.13 meV per atom in nine of ten, but about one magnetic run in fifty ended in another state."}, "notes": ["A learned potential took the relaxation's first steps, and DFT finished it. No distortion of lower symmetry was looked for, except any that an order of spins or orbitals brings, so the crystal may be unstable against one.", "The hull is built from a list of measured and predicted phases of these elements, in the same method. Most of those were relaxed by a learned potential and then loosely by DFT, which in a few left the potential's cell as it was.", "In our tests the cohesive energies of 22 transition metals missed by 0.4 eV per atom on average, and a compound carries its elements' errors in proportion.", "The states at the Fermi level are averaged over about 0.1 eV.", "The formation energy is relative to fcc Ca, ferromagnetic fcc Co (lower in r²SCAN than its usual form) and diamond Ge.", "Our list of phases has no other structure of this formula, so none was compared.", "r²SCAN puts the magnetic metals Cr, Fe and Co too low in energy beside many of their compounds, so one that has been made can seem unstable, most of all where that element is among its competing phases. In our tests, the formation energies of CoSb, Co₂P, Zr₂Co, HfCo₂, FeGe, FeSi and Cr₃Si lay about 0.1 to 0.2 eV per atom above measured ones, but those of Pt's alloys with Cr or Fe (CrPt₃, FePt, FePt₃ and Fe₃Pt) lay about as far below.", "r²SCAN can give a metal moments that are too large, or that the real one lacks, and can choose the wrong order."], "values": {"formation_energy_eV_per_atom": -0.437, "energy_above_hull_meV_per_atom": 19, "cohesive_energy_eV_per_atom": 4.13, "band_gap_eV": 0.0, "states_at_fermi_level_per_eV_per_atom": 0.52, "unenhanced_sommerfeld_coefficient_mJ_per_K2_per_mol_of_atoms": 1.23, "density_g_per_cm3": 5.58, "volume_Å3_per_atom": 17.49, "magnetic_order": "antiferromagnetic", "kind_of_order_is_decided_in_this_method": true, "net_moment_μB_per_formula_unit": 0.0, "dimensions_of_bonding": 3, "is_polar": false, "nearest_neighbours_Å": {"Co–Ge": 2.29, "Ca–Ge": 2.98}, "neighbours": {"Ca": "8 Ge (4 at 2.98 and 4 at 3.48 Å), 4 Co at 3.01 Å and 4 Ca at 3.64 Å", "Co": "4 Ge (1 at 2.29 and 3 at 2.40 Å), 3 Co at 2.65 Å and 3 Ca at 3.01 Å", "Ge": "4 Co (1 at 2.29 and 3 at 2.40 Å) and 6 Ca (3 at 2.98 and 3 at 3.48 Å)"}, "shortest_distances_of_other_pairs_Å": {"Ge–Ge": 3.84}, "lowest_mixture_of_other_formulas": [{"formula": "CaCo2Ge2", "space_group": "I4/mmm", "share_of_atoms": 0.455, "formation_energy_eV_per_atom": -0.398, "structure_is_from": "the Materials Project"}, {"formula": "CaGe", "space_group": "Cmcm", "share_of_atoms": 0.364, "formation_energy_eV_per_atom": -0.757, "structure_is_from": "the Materials Project"}, {"formula": "Co", "share_of_atoms": 0.182}], "energy_above_that_mixture_meV_per_atom": 19}, "structure": {"cell": {"a": 7.273}, "sites": [["Ca", "6b", 0, 0.5, 0.5], ["Co", "8c", 0.1288, 0.1288, 0.1288], ["Ge", "8c", 0.3105, 0.3105, 0.3105]], "relaxed_in": "r²SCAN", "before_relaxation": {"source": "a calculated one, made by putting other elements into a structure from the Materials Project or the Crystallography Open Database and relaxing it with the learned potential PET-OMat", "space_group": "I-43m", "cell": {"a": 7.293}, "sites": [["Ca", "6b", 0, 0.5, 0.5], ["Co", "8c", 0.1261, 0.1261, 0.1261], ["Ge", "8c", 0.3083, 0.3083, 0.3083]]}}, "notes_on_the_results": {"notes": ["The relaxed crystal is itself among the listed phases, one built by analogy with a form of Ca₃Ir₄Ge₄."]}, "run_times": {"relaxation_and_ground_state": ["r²SCAN single point, 12 runs: from 9 s (11 atoms, 4×4×4 k-mesh, spin-polarised) to 4.4 min (22 atoms, 108 k-points, spin-polarised, light settings) on 4 vCPUs, summing to 11 min.", "r²SCAN relaxation, 4 runs (11 atoms, 6×6×6 k-mesh, spin-polarised): from 18 s (5 steps) to 49 s (4 steps) on 4 vCPUs, summing to 2.0 min.", "r²SCAN relaxation (22 atoms, 5×5×5 k-mesh, spin-polarised, 5 steps): 4 s on one H100 GPU.", "r²SCAN single point with band energies (22 atoms, 256 k-points, bands at 51 k-points, spin-polarised): 2.1 min on 4 vCPUs (AMD EPYC 9R45).", "Together these used 60 vCPU-minutes and 4 s of an H100."]}}